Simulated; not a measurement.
{"guest": "Ti", "face": "tetragonal WSi₂(112)", "about": "Ti in place of W, from the face inwards. That bears on whether it gathers at the face of a growing film of WSi2, or is buried in it. The face was cut from the crystal with a = 3.23, c = 7.86 Å, with Si outermost. Its outer atoms shift off their symmetric places, in patterns that lie within 0.02 eV a cell of one another.", "method": "Plane-wave PAW DFT in VASP 6.6.1, with its usual datasets at 450 eV. rev-vdW-DF2 made the structures, from the proposals of the learned potential PET-MAD. RPBE, BEEF-vdW and r²SCAN+rVV10 are single points on those, with all lengths scaled to each one's own lattice. The face is an ideal one, in a small cell with no other defect, and energies are electronic unless they say otherwise. The slab is W20Si48, 10.4 Å thick with its lowest 20 atoms held, in a cell of 0.83 nm² by 24 Å. Its k-mesh is 3×2 shifted for structures and 4×4 shifted for energies, which are extrapolated from a Gaussian smearing of 0.2 eV, and have a dipole correction. The slab's runs have no spin, and each state was tested for a magnet from one start in rev-vdW-DF2. Against rev-vdW-DF2's, lengths are +0.5% in RPBE, +0.0% in BEEF-vdW, -0.6% in r²SCAN+rVV10. The guest is counted from solid Ti, and the atom that it replaces from solid W, which needn't be in equilibrium with this compound.", "search": "One W atom was replaced in each of 3 of its planes. At each site, PET-MAD relaxed 32 starts up to 1.5 Å off the site, and DFT the lowest one or two that stayed within 2.4 Å of it and left the other atoms on theirs. Any structure in which whole planes of the film had slid was set aside, even if lower, since these values are for the unfaulted film. The guest may be lower between the atoms, on top of the face, or where a neighbour has filled the site, none of which is sought here, and nor is any barrier.", "known_errors": ["Our check against measurements, mostly quoted ones, had only lone atoms in pure metals, with no halogen and only two on a lattice site. It added the interstitials' zero-point energies. For the deepest H's energy against the enthalpy of solution in the bulk, in 14 cases (H), rev-vdW-DF2 was off by a mean 0.11 eV (24% of their mean size), and by 21% in the changes between them, which met our mark. The first figure is 42% in RPBE, 52% in BEEF-vdW and 23% in r²SCAN+rVV10. For the face's state against the deepest, beside the enthalpy of segregation, in 15 cases (C, S, Si and H), rev-vdW-DF2 was off by a mean 0.29 eV (23% of their mean size), and by 56% in the changes between them, which missed our mark. The first figure is 25% in RPBE, 25% in BEEF-vdW and 30% in r²SCAN+rVV10. Those on a lattice site were off by 0.70 eV (50%) and 0.75 eV (79%), against measurements that we had marked beforehand as weak.", "In random samples, the differences between a case's states and tops moved by a mean 0.01 eV (1% of their mean size) and at most 0.10 eV, in 174 cases, with two more k-points each way in rev-vdW-DF2. Lone atoms' formation energies then moved by a mean 0.01 eV (1% of their mean size) and at most 0.14 eV, in 171 cases. The Bader charges' grid wasn't tested.", "Our DFT code, a second code with its own datasets, differed on the energies between states and tops by a mean 0.02 eV (1% of their mean size) and at most 0.14 eV, in 122 cases, and in r²SCAN+rVV10 by a mean 0.02 eV (1% of their mean size) and at most 0.15 eV, in 122 cases. It didn't repeat the formation energies.", "On lattice sites, a larger slab moved those differences in rev-vdW-DF2 by a mean 0.11 eV (13% of their mean size) and at most 0.53 eV, in 18 cases, and the formation energies by a mean 0.09 eV (5% of their mean size) and at most 0.59 eV, in 20 cases.", "Between the atoms, a larger slab moved those differences in rev-vdW-DF2 by a mean 0.08 eV (4% of their mean size) and at most 0.37 eV, in 9 cases, and the formation energies by a mean 0.05 eV (4% of their mean size) and at most 0.20 eV, in 9 cases.", "With three times the starts, on the same potential, 1 of 119 states and 1 of 15 tops were new or over 0.05 eV lower."], "sites": [{"site_under_the_outermost_atoms_Å": 1.2, "the_guest_lies": "in the site", "formation_energy_eV": {"rev-vdW-DF2": -0.65, "RPBE": -0.54, "BEEF-vdW": -0.58, "r²SCAN+rVV10": -0.61, "range": "0.11 eV, 18% of their mean size", "signs": "agree"}, "energy_over_that_at_5.1_Å_eV": {"rev-vdW-DF2": -0.29, "RPBE": -0.27, "BEEF-vdW": -0.3, "r²SCAN+rVV10": -0.38, "range": "0.11 eV, 35% of their mean size", "signs": "agree"}, "in_rev-vdW-DF2": {"move_off_the_site_Å": 0.13, "height_over_the_clean_face's_outermost_atoms_Å": -1.08, "nearest_neighbours_Å": {"Si": [2.53, 2.57, 2.59, 2.6, 2.61, 2.62, 2.63, 2.66, 2.68]}, "bader_charge_e": 1.09, "largest_move_of_a_film_atom_Å": 0.21, "it_and_its_neighbours_Å": "Ti 0.00 0.00 -1.08; Si -0.24 2.28 -0.01; Si -0.05 -2.34 -0.03; Si 2.29 -1.07 -0.50; Si 2.25 1.19 -1.60; Si -2.31 -1.07 -0.51; Si 0.00 -2.20 -2.50; Si -2.28 1.20 -1.60; Si 0.00 0.05 -3.74; Si 0.00 2.29 -2.49"}}, {"site_under_the_outermost_atoms_Å": 3.1, "the_guest_lies": "in the site", "formation_energy_eV": {"rev-vdW-DF2": -0.37, "RPBE": -0.27, "BEEF-vdW": -0.28, "r²SCAN+rVV10": -0.28, "range": "0.10 eV, 33% of their mean size", "signs": "agree"}, "energy_over_that_at_5.1_Å_eV": {"rev-vdW-DF2": -0.01, "RPBE": -0.01, "BEEF-vdW": 0.0, "r²SCAN+rVV10": -0.06, "range": "0.06 eV, of values near zero", "signs": "too near zero to tell"}, "in_rev-vdW-DF2": {"move_off_the_site_Å": 0.07, "height_over_the_clean_face's_outermost_atoms_Å": -3.07, "nearest_neighbours_Å": {"Si": [2.62, 2.63, 2.63, 2.63, 2.65, 2.65, 2.65, 2.67, 2.67, 2.75], "W": [3.14, 3.14]}, "bader_charge_e": 1.1, "largest_move_of_a_film_atom_Å": 0.37, "it_and_its_neighbours_Å": "Ti 0.00 0.00 -3.07; Si 0.00 2.26 -4.40; Si -2.28 1.12 -3.76; Si 2.27 1.12 -3.77; Si -2.29 -1.16 -2.51; Si 0.00 -2.28 -4.42; Si -0.06 0.06 -0.43; Si 2.31 -1.17 -2.53; Si -0.03 -2.27 -1.67; Si 0.00 -0.02 -5.74; Si -0.01 2.31 -1.58; W -2.28 1.08 -1.21; W 2.29 1.09 -1.21"}}, {"site_under_the_outermost_atoms_Å": 5.1, "the_guest_lies": "in the site", "formation_energy_eV": {"rev-vdW-DF2": -0.36, "RPBE": -0.27, "BEEF-vdW": -0.28, "r²SCAN+rVV10": -0.23, "range": "0.13 eV, 46% of their mean size", "signs": "agree"}, "in_rev-vdW-DF2": {"move_off_the_site_Å": 0.01, "height_over_the_clean_face's_outermost_atoms_Å": -5.1, "nearest_neighbours_Å": {"Si": [2.59, 2.62, 2.62, 2.63, 2.63, 2.63, 2.63, 2.63, 2.64, 2.64], "W": [3.2, 3.21, 3.21, 3.21]}, "bader_charge_e": 1.09, "largest_move_of_a_film_atom_Å": 0.14, "it_and_its_neighbours_Å": "Ti 0.00 0.00 -5.10; Si 0.00 -0.01 -2.51; Si -2.28 1.13 -5.76; Si 0.00 0.01 -7.73; Si 2.28 1.13 -5.76; Si 0.00 -2.26 -3.76; Si 2.28 -1.12 -4.41; Si -2.28 -1.12 -4.41; Si 0.00 2.27 -6.45; Si 0.00 2.27 -3.76; Si 0.00 -2.26 -6.46; W 2.28 -1.13 -7.05; W -2.28 -1.13 -7.05; W -2.28 1.14 -3.14; W 2.28 1.14 -3.14"}}], "run_times": ["rev-vdW-DF2 single points on a crystal at several volumes in VASP, 3 runs (1 to 3 atoms): 327 to 539 s each on 16 vCPUs (AMD EPYC, Intel Xeon).", "RPBE single points on a crystal at several volumes in VASP, 3 runs (1 to 3 atoms): 21 to 76 s each on 16 vCPUs (AMD EPYC, Intel Xeon).", "BEEF-vdW single points on a crystal at several volumes in VASP, 3 runs (1 to 3 atoms): 228 to 552 s each on 16 vCPUs (AMD EPYC, Intel Xeon).", "r²SCAN+rVV10 single points on a crystal at several volumes in VASP, 3 runs (1 to 3 atoms): 94 to 250 s each on 16 vCPUs (AMD EPYC).", "a search with the learned potential PET-MAD, 4 runs (68 atoms): 46 to 108 s each on 16 vCPUs (AMD EPYC, Intel Xeon).", "rev-vdW-DF2 relaxation of a slab in VASP, with the learned potential PET-MAD choosing the steps, 5 runs (68 atoms): 366 to 774 s each on 16 vCPUs (AMD EPYC, Intel Xeon).", "rev-vdW-DF2 single point on a slab in VASP, with Bader's charges by critic2, 4 runs (68 atoms): 570 to 891 s each on 16 vCPUs (AMD EPYC, Intel Xeon).", "RPBE, BEEF-vdW and r²SCAN+rVV10 single points on a slab in VASP, 4 runs (68 atoms): 2,173 to 3,628 s each on 16 vCPUs (AMD EPYC, Intel Xeon).", "rev-vdW-DF2 test for spin in VASP, 4 runs (68 atoms): 770 to 1,082 s each on 16 vCPUs (AMD EPYC, Intel Xeon)."]}